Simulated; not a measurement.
{"formula": "SrYF5", "space_group": "P4/mmm", "property": "relaxed structure and formation energy", "method": {"name": "r²SCAN", "program": "dft", "known_error": "On oxides and halides in our tests, it missed measured formation enthalpies by 0.07 eV per atom and volumes by 1% on average. Its competing phases and elements may have used any of our builds. Put on one zero, their energies agreed within 0.13 meV per atom in nine of ten, but about one magnetic run in fifty ended in another state."}, "notes": ["A learned potential took the relaxation's first steps, and DFT finished it. No distortion of lower symmetry was looked for, except any that an order of spins or orbitals brings, so the crystal may be unstable against one.", "The hull is built from a list of measured and predicted phases of these elements, in the same method. Most of those were relaxed by a learned potential and then loosely by DFT, which in a few left the potential's cell as it was.", "In our tests the cohesive energies of 22 transition metals missed by 0.4 eV per atom on average, and a compound carries its elements' errors in proportion.", "A label such as F1 counts that element's sites, in the structure's order.", "The formation energy is relative to fcc Sr (ferromagnetic in r²SCAN, unlike the real metal; the moments lower that metal by about 8 meV per Sr atom), hcp Y (ferromagnetic in r²SCAN, unlike the real metal; the moments lower that metal by about 40 meV per Y atom) and F₂ molecules.", "The gap of a halide in r²SCAN is typically 25 to 35% too narrow, by our tests."], "caution": "Some of these results are doubtful; see the notes after them.", "values": {"formation_energy_eV_per_atom": -4.343, "energy_above_hull_meV_per_atom": 59, "cohesive_energy_eV_per_atom": 5.82, "band_gap_eV": 7.09, "gap_is_direct": false, "least_direct_gap_eV": 7.1, "density_g_per_cm3": 4.96, "volume_Å3_per_atom": 12.98, "magnetic_order": "none", "dimensions_of_bonding": 3, "is_polar": false, "nearest_neighbours_Å": {"Y–F": 2.27, "Sr–F": 2.68}, "neighbours": {"Sr": "12 F (4 at 2.68 and 8 at 2.69 Å) [SrF₁₂ cuboctahedron]", "Y": "8 F at 2.27 Å [YF₈ cube]", "F1": "4 Sr at 2.68 Å", "F2": "2 Y at 2.27 Å (113° apart) and 2 Sr at 2.69 Å"}, "shortest_distances_of_other_pairs_Å": {"Sr–Sr": 3.8, "Y–Y": 3.8}, "lowest_mixture_of_other_formulas": [{"formula": "Sr4Y3F17", "space_group": "P1", "share_of_atoms": 0.857, "formation_energy_eV_per_atom": -4.388, "structure_is_by_analogy": true}, {"formula": "YF3", "space_group": "Pnma", "share_of_atoms": 0.143, "formation_energy_eV_per_atom": -4.486, "structure_is_from": "the Materials Project"}], "energy_above_that_mixture_meV_per_atom": 59}, "structure": {"cell": {"a": 3.796, "c": 6.307}, "sites": [["Sr", "1a", 0, 0, 0], ["Y", "1d", 0.5, 0.5, 0.5], ["F", "1c", 0.5, 0.5, 0], ["F", "4i", 0, 0.5, 0.3025]], "relaxed_in": "r²SCAN", "before_relaxation": {"source": "a calculated one from the Alexandria database", "space_group": "P4/mmm", "cell": {"a": 3.84, "c": 6.431}, "sites": [["Sr", "1a", 0, 0, 0], ["Y", "1d", 0.5, 0.5, 0.5], ["F", "1c", 0.5, 0.5, 0], ["F", "4i", 0, 0.5, 0.3039]]}}, "notes_on_the_results": {"notes": ["Through its 12 F, Sr shares faces with 4 Sr, edges with 8 Y, and corners with 4 Sr. Through its 8 F, Y shares edges with 8 Sr and 4 Y.", "Another structure of this formula, one built by analogy with a form of BaYF₅, in space group C2/c, lies 43 meV per atom below the crystal. That structure has a formation energy of −4.386 eV per atom and 13.6 Å³ per atom, and is listed with 14 atoms in its primitive cell. On its own mesh of k-points, that structure's gap is 8.0 eV in r²SCAN.", "No moments survive from a start with parallel spins.", "The band gap is indirect, from X to Γ. The least direct gap lies at Γ."]}, "run_times": {"relaxation_and_ground_state": ["The learned potential PET-MAD, first guess at the structure, which DFT may not use (7 atoms): 15 s on 4 vCPUs (AMD EPYC).", "r²SCAN single point, 2 runs (7 atoms): 5 s (100 k-points, spin-polarised) and 7 s (392 k-points) on 4 vCPUs (AMD EPYC).", "r²SCAN relaxation (7 atoms, 100 k-points, 6 steps): 7 s on 4 vCPUs (AMD EPYC).", "r²SCAN single point with band energies, 2 runs (7 atoms, 100 k-points): 4 s (bands at 7 k-points) and 8 s (bands at 73 k-points) on 4 vCPUs (AMD EPYC).", "Together these used 3.1 vCPU-minutes."]}}